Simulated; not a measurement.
{"formula": "Cs3K2InCl6", "space_group": "C2/m", "property": "refractive index and optical absorption", "method": {"name": "r²SCAN+rVV10 by independent particles, moved to HSE06's gap, without excitons, local fields, phonons or spin–orbit coupling", "program": "dft", "known_error": "In our tests on 54 crystals with direct gaps over 1.2 eV, it missed the refractive index measured below the gap by 3% on average, while Abbe numbers were about a quarter too high, and absorption near the edge was often only half the measured."}, "notes": ["The onsets rest on HSE06's gap, which is too narrow in such halides, and leave out excitons, which lower a real edge and so take back part of that error. In our tests on five, that gap lay from 1.5 eV under the measured edge of absorption to 0.3 above it.", "Coordinates of k are in the reciprocal axes of the conventional cell.", "The remaining notes are on the crystal's structure and ground state.", "The gap of a halide in r²SCAN+rVV10 is typically 25 to 35% too narrow, by our tests."], "values": {"refractive_index_at_long_wavelengths": 1.68, "electronic_permittivity": 2.82, "refractive_index_at_589_nm": 1.71, "birefringence_at_long_wavelengths": 0.003, "birefringence_at_589_nm": 0.003, "abbe_number": 27, "onset_of_direct_absorption_at_1_per_μm_eV": 4.3, "onset_above_band_gap_eV": 0.2, "onset_of_direct_absorption_at_10_per_μm_eV": 4.65, "direct_absorption_at_589_nm_per_μm": 0, "efficiency_of_an_ideal_solar_cell_0.5_μm_thick_by_direct_absorption_percent": 0.0}, "structure": {"cell": {"a": 20.312, "b": 4.631, "c": 9.363, "beta": 103.51}, "sites": [["Cs", "2a", 0, 0, 0], ["Cs", "4i", 0.336, 0, 0.6631], ["K", "4i", 0.3317, 0, 0.1627], ["In", "2c", 0, 0, 0.5], ["Cl", "4i", 0.1628, 0, 0.6058], ["Cl", "4i", 0.1727, 0, 0.0704], ["Cl", "4i", 0.4906, 0, 0.2614]], "relaxed_in": "r²SCAN+rVV10", "starting_structure": "a calculated one from the Alexandria database"}, "ground_state": {"method": "r²SCAN+rVV10", "program": "dft", "energy_above_hull_meV_per_atom": 64, "magnetic_order": "none"}, "notes_on_the_results": {"notes": ["Every transition is moved up by 0.63 eV, which makes the least direct gap 4.29 eV, as in HSE06. The band gap in HSE06 is 4.10 eV, and without phonons nothing is absorbed between the two.", "The transition across r²SCAN+rVV10's least direct gap, at the zone-boundary point k = (1, 0, −0.5), is allowed: its Kane energy 2|p|²/m is 1.29 eV, as a mean over polarisations.", "Some polarisation reaches 1 per μm at 4.29 eV, and at 4.61 eV all of them do, a spread of 0.32 eV. The first polarisation lies at 21° from c and the last at 45° from a, 80° apart.", "Up to 11 eV, the mean ε₂, smoothed by 0.1 eV, has peaks of 1.6 at 4.8 eV, 1.4 at 5.3 eV, 2.5 at 7.0 eV and 3.4 at 10.6 eV."]}, "run_times": {"this_property": ["HSE06 single point with band energies (12 atoms, 15 k-points, bands at 9 k-points): 39 s on 16 vCPUs (Intel Xeon).", "r²SCAN+rVV10 single point with independent-particle optics (12 atoms, 36 k-points, 123 bands, k·p interpolation between the k-points): 58 s on 4 vCPUs (Intel Xeon).", "r²SCAN+rVV10 single point with independent-particle optics (12 atoms, 36 k-points, 1 k-point for the optics, 35 empty bands): 43 s on 4 vCPUs (Intel Xeon).", "Together these used 17 vCPU-minutes."]}}